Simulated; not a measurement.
{"formula": "GaBi", "space_group": "Fm-3m", "property": "relaxed structure and formation energy", "method": {"name": "r²SCAN+rVV10", "program": "our DFT code"}, "notes": ["A learned potential took the relaxation's first steps, and DFT finished it. No distortion of lower symmetry was looked for, except any that an order of spins or orbitals brings, so the crystal may be unstable against one.", "The values with spin–orbit coupling rest on a further run, with no atom moved. All the others leave it out. In our tests on six compounds, our DFT code and VASP differed by 0.01 eV per atom on average in the coupling's effect on the formation energy.", "The hull is built from a list of measured and predicted phases of these elements, in the same method. Most of those were relaxed by a learned potential and then loosely by DFT, which in a few left the potential's cell as it was.", "Without spin–orbit coupling, which lowers free atoms of Tl, Pb, Bi and Po, the cohesive energy is too high.", "The states at the Fermi level are averaged over about 0.1 eV.", "The formation energy is relative to α-Ga and rhombohedral Bi."], "structure": {"cell": {"a": 5.898}, "sites": [["Ga", "4a", 0, 0, 0], ["Bi", "4b", 0.5, 0.5, 0.5]], "relaxed_in": "r²SCAN+rVV10", "before_relaxation": {"source": "a calculated one from the Alexandria database", "space_group": "Fm-3m", "cell": {"a": 5.995}, "sites": [["Ga", "4a", 0, 0, 0], ["Bi", "4b", 0.5, 0.5, 0.5]]}}, "values": {"formation_energy_eV_per_atom": 0.135, "energy_above_hull_meV_per_atom": 135, "cohesive_energy_eV_per_atom": 2.65, "band_gap_eV": 0.0, "states_at_fermi_level_per_eV_per_atom": 0.53, "unenhanced_sommerfeld_coefficient_mJ_per_K2_per_mol_of_atoms": 1.25, "density_g_per_cm3": 9.02, "volume_Å3_per_atom": 25.65, "magnetic_order": "none", "formation_energy_with_spin_orbit_eV_per_atom": 0.109, "band_gap_with_spin_orbit_eV": 0.0, "states_at_fermi_level_with_spin_orbit_per_eV_per_atom": 0.41, "dimensions_of_bonding": 3, "is_polar": false, "nearest_neighbours_Å": {"Ga–Bi": 2.95}, "neighbours": {"Ga": "6 Bi at 2.95 Å [octahedron]", "Bi": "6 Ga at 2.95 Å [octahedron]"}, "lowest_mixture_of_other_formulas": [{"formula": "Bi", "share_of_atoms": 0.5}, {"formula": "Ga", "share_of_atoms": 0.5}], "energy_above_that_mixture_meV_per_atom": 135}, "notes_on_the_results": {"notes": ["Another structure of this formula, one from the Materials Project in space group F-43m, lies 131 meV per atom below the crystal. That structure has a formation energy of 0.004 eV per atom and 31.5 Å³ per atom, and is listed with 2 atoms in its primitive cell. On its own mesh of k-points, that structure's gap is zero in r²SCAN+rVV10.", "No moments survive from a start with parallel spins."], "on_the_method": {"known_error": "On compounds with a large volume per atom in our tests, it missed measured formation enthalpies by 0.06 eV per atom and volumes by 1.7% on average. Its competing phases and elements may have used any of our builds. Put on one zero, their energies agreed within 0.13 meV per atom in nine of ten, but about one magnetic run in fifty ended in another state."}}, "run_times": {"relaxation_and_ground_state": ["The learned potential PET-MAD, first guess at the structure, which DFT may not use (2 atoms): 9 s on 4 vCPUs (Intel Xeon).", "Our DFT code, r²SCAN+rVV10 single point, 3 runs (2 atoms): from 4 s (6×6×6 k-mesh, spin-polarised) to 5 s (1,024 k-points, spin-polarised, light settings) on 4 vCPUs (Intel Xeon), summing to 13 s.", "Our DFT code, r²SCAN+rVV10 relaxation, 2 runs (2 atoms, 4 steps): 7 s (12×12×12 k-mesh) and 10 s (16×16×16 k-mesh) on 4 vCPUs (Intel Xeon).", "Our DFT code, r²SCAN+rVV10 single point with band energies (2 atoms, 1,024 k-points, bands at 145 k-points): 3 s on 4 vCPUs (Intel Xeon 6975P-C).", "Our DFT code, r²SCAN+rVV10 single point with density of states (2 atoms, 14×14×14 k-mesh): 9 s on 4 vCPUs (Intel Xeon).", "Our DFT code, r²SCAN+rVV10+SOC single point with density of states (2 atoms, 14×14×14 k-mesh): 5 s on 16 vCPUs (AMD EPYC).", "Together these used 4.7 vCPU-minutes."]}}